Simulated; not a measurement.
{"formula": "Ba2AgBiO6", "space_group": "C2/m", "property": "effective masses", "method": {"name": "r²SCAN without spin–orbit coupling or phonons, as the bare bands' conductivity masses, averaged over each edge's carriers at 300 K", "program": "The DFT code and BoltzTraP2 26.3.1", "known_error": "We have no test on the edges of a gap that may lie between d levels, whose masses depend strongly on the functional."}, "notes": ["A carrier's mass is the harmonic mean over directions.", "The distance to the next band is the least at one k-point, among the states within 0.1 eV of the edge.", "Coordinates of k are in the reciprocal axes of the conventional cell.", "The remaining notes are on the crystal's structure and ground state.", "In our tests on oxides and fluorides of Cu or Ag that is beyond divalent, the gap in r²SCAN was typically 45 to 65% narrower than HSE06's, which may itself be too wide."], "caution": "Some of these results are doubtful; see the notes after them.", "values": {"electron_mass_mₑ": 1.3, "electron_masses_by_direction_mₑ": {"at 10° from the normal to the bc plane": 0.81, "along b": 1.6, "at 10° from c": 2.7}, "electron_density_of_states_mass_mₑ": 2.5, "effective_density_of_conduction_states_at_300_K_per_cm3": 9.9e+19, "conduction_bottom_at": "near k = (0.02, 0.4, 0.49)", "distance_to_the_next_conduction_band_eV": 2.61, "hole_mass_mₑ": 1.8, "hole_masses_by_direction_mₑ": {"along b": 1.3, "at 10° from c": 1.6, "at 10° from the normal to the bc plane": 3.3}, "hole_density_of_states_mass_mₑ": 2.5, "effective_density_of_valence_states_at_300_K_per_cm3": 9.9e+19, "valence_top_at": "zone-boundary point k = (1, 0, 0)", "distance_to_the_next_valence_band_eV": 0.06}, "structure": {"cell": {"a": 11.107, "b": 5.771, "c": 5.784, "beta": 122.13}, "sites": [["Ag", "2a", 0, 0, 0], ["Ba", "4i", 0.2518, 0, 0.7346], ["Bi", "2d", 0, 0.5, 0.5], ["O", "4i", 0.2863, 0, 0.2326], ["O", "8j", 0.0452, 0.243, 0.2861]], "relaxed_in": "r²SCAN", "starting_structure": "a calculated one from the Alexandria database"}, "ground_state": {"method": "r²SCAN", "program": "dft", "energy_above_hull_meV_per_atom": 34, "magnetic_order": "none"}, "notes_on_the_results": {"notes": ["HSE06 puts the valence top at Γ, so the holes' masses may differ from these.", "The gap of these bands, 0.85 eV, is well under HSE06's with spin–orbit coupling, 1.60, so their edges may be other states than the real ones, or have other shapes."]}, "run_times": {"this_property": ["r²SCAN single point with band energies, 2 runs (10 atoms, 144 k-points): 9 s (bands at 1 k-point) and 17 s (bands at 88 k-points) on 4 vCPUs (AMD EPYC).", "r²SCAN single point with band energies, 4 runs (10 atoms, 144 k-points): from 12 s (bands at 267 k-points) to 13 s (bands at 320 k-points) on 16 vCPUs (AMD EPYC), summing to 51 s.", "BoltzTraP2, band interpolation and Boltzmann transport (10 atoms, 5 bands, 608 irreducible k-points): 12 s on 4 vCPUs (AMD EPYC).", "Together these used 16 vCPU-minutes."]}}